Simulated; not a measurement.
{"formula": "CoMnP2O7", "space_group": "P1", "property": "relaxed structure and formation energy", "method": {"name": "r²SCAN+U (U = 2.3 eV on Co and 1.7 eV on Mn)", "program": "dft", "known_error": "On oxides and halides with a U in our tests, it missed measured formation enthalpies by 0.03 eV per atom and volumes by 1% on average. Its competing phases and elements may have used any of our builds. Put on one zero, their energies agreed within 0.13 meV per atom in nine of ten, but about one magnetic run in fifty ended in another state."}, "notes": ["A learned potential took the relaxation's first steps, and DFT finished it. No distortion of lower symmetry was looked for, except any that an order of spins or orbitals brings, so the crystal may be unstable against one.", "The hull is built from a list of measured and predicted phases of these elements, in the same method. Most of those were relaxed by a learned potential and then loosely by DFT, which in a few left the potential's cell as it was.", "The energies of the metals with a U, and of O₂, F₂ and Cl₂, each have a shift that is fitted to measured formation enthalpies.", "A label such as P1 counts that element's sites, in the structure's order.", "The formation energy is relative to Co's fitted energy, Mn's fitted energy, black P (measured enthalpies usually start from red P or else from white P, which lies higher) and O₂'s fitted energy.", "Our list of phases has no other structure of this formula, so none was compared.", "Its gap is called direct or indirect in the zone of the magnetic cell, which is twice as large as the crystal's primitive cell and folds its bands.", "In our tests on oxides, the gap in r²SCAN with a U missed measured ones by 0.5 eV on average, and was about as often too wide as too narrow.", "r²SCAN+U can choose the wrong magnetic order, or give one to a crystal that really has none.", "With a U, an order of the d orbitals can distort a crystal far more than it really does."], "caution": "Some of these results are doubtful; see the notes after them.", "values": {"formation_energy_eV_per_atom": -2.294, "energy_above_hull_meV_per_atom": 2, "band_gap_eV": 3.24, "gap_is_direct": true, "least_direct_gap_eV": 3.24, "density_g_per_cm3": 3.9, "volume_Å3_per_atom": 11.14, "magnetic_order": "antiferromagnetic", "kind_of_order_is_decided_in_this_method": true, "net_moment_μB_per_formula_unit": 0.0, "dimensions_of_bonding": 3, "is_polar": true, "nearest_neighbours_Å": {"P–O": 1.52, "Co–O": 2.05, "Mn–O": 2.13}, "neighbours": {"Co": "6 O at 2.05 to 2.17 Å [CoO₆ octahedron, angles 79 to 112°]", "Mn": "6 O at 2.13 to 2.46 Å", "P1 and P2": "4 O at 1.52 to 1.59 Å", "O1, O2, O3, O5 and O7": "1 P at 1.52 to 1.53 Å, 1 Mn at 2.13 to 2.36 Å and 1 Co at 2.10 to 2.17 Å", "O4": "2 P at 1.59 Å (160° apart)", "O6": "1 P at 1.52 Å, 1 Co at 2.05 Å (P–O–Co 142°) and 1 Mn at 2.46 Å"}, "shortest_distances_of_other_pairs_Å": {"Co–Mn": 3.22}, "lowest_mixture_of_other_formulas": [{"formula": "Co2P2O7", "space_group": "P2_1/c", "share_of_atoms": 0.5, "formation_energy_eV_per_atom": -2.133, "structure_is_from": "the Materials Project"}, {"formula": "Mn2P2O7", "space_group": "C2/m", "share_of_atoms": 0.5, "formation_energy_eV_per_atom": -2.459}], "energy_above_that_mixture_meV_per_atom": 2}, "structure": {"cell": {"a": 4.523, "b": 5.331, "c": 5.371, "alpha": 104.15, "beta": 97.62, "gamma": 97.77}, "sites": [["Co", "1a", 0, 0, 0], ["Mn", "1a", 0.0083, 0.3798, 0.6178], ["P", "1a", 0.411, 0.9018, 0.5361], ["P", "1a", 0.5932, 0.4679, 0.1055], ["O", "1a", 0.2167, 0.7808, 0.7037], ["O", "1a", 0.2377, 0.0511, 0.3769], ["O", "1a", 0.2931, 0.315, 0.9415], ["O", "1a", 0.4991, 0.6512, 0.3523], ["O", "1a", 0.7135, 0.0638, 0.6866], ["O", "1a", 0.7689, 0.6305, 0.96], ["O", "1a", 0.7861, 0.2983, 0.2243]], "relaxed_in": "r²SCAN+U (U = 2.3 eV on Co and 1.7 eV on Mn)", "before_relaxation": {"source": "a calculated one from the Open Quantum Materials Database", "space_group": "C2", "cell": {"a": 6.547, "b": 8.35, "c": 4.503, "beta": 103.02}, "sites": [["Co", "2a", 0, 0, 0], ["Mn", "2a", 0, 0.6168, 0], ["P", "4c", 0.2182, 0.315, 0.4093], ["O", "2b", 0, 0.3435, 0.5], ["O", "4c", 0.1231, 0.8118, 0.286], ["O", "4c", 0.2153, 0.158, 0.2359], ["O", "4c", 0.2407, 0.4615, 0.2147]]}}, "notes_on_the_results": {"notes": ["The crystal's structure is within 0.1 Å of space group C2.", "The crystal's relaxation began in space group C2 with 11 atoms in the primitive cell, and didn't keep that symmetry.", "Through its 6 O, Co shares edges with 3 Mn, and corners with 6 P. Through its 6 O, Mn shares edges with 3 Co, and corners with 6 P. Through its 4 O, each P shares corners with 3 Co, 3 Mn and 1 P (P–O–P 160°).", "Occupations of the d shells' natural orbitals, out of 1 for each spin, with U = 2.3 eV on Co and 1.7 eV on Mn: Co, majority 1.00 × 4, 0.99 and minority 1.00, 0.99, 0.10, 0.08, 0.03; Mn, majority 1.00 × 3, 0.99 × 2 and minority 0.09, 0.06, 0.03, 0.02 × 2.", "The electrons with a U may settle in several states, and this is the lowest that a search found in this cell. The orbitals with a U have less symmetry than the starting structure, and the atoms were free to follow."]}, "run_times": {"relaxation_and_ground_state": ["The learned potential PET-OMat, first guess at the structure, which DFT may not use (11 atoms): 9 s on 4 vCPUs (AMD EPYC).", "r²SCAN+U single point, 17 runs (spin-polarised): from 14 s (11 atoms, 54 k-points, light settings) to 44 s (11 atoms, 96 k-points) on 4 vCPUs (AMD EPYC), summing to 6.4 min.", "r²SCAN+U single point, 13 runs (22 atoms, spin-polarised): from 10 s (30 k-points, light settings) to 41 s (168 k-points) on 16 vCPUs (AMD EPYC), summing to 3.1 min.", "r²SCAN+U search for the lowest filling of the orbitals, 3 runs (spin-polarised, light settings): from 48 s (22 atoms, 12 k-points) to 83 s (11 atoms, 24 k-points) on 4 vCPUs (AMD EPYC), summing to 3.5 min.", "r²SCAN+U relaxation, 5 runs (11 atoms, spin-polarised): from 25 s (96 k-points, 4 steps) to 77 s (336 k-points, 4 steps) on 16 vCPUs (AMD EPYC), summing to 3.4 min.", "r²SCAN+U single point with band energies, 2 runs (22 atoms, 168 k-points, spin-polarised): 34 s (bands at 29 k-points) and 76 s (bands at 154 k-points) on 16 vCPUs (AMD EPYC).", "Together these used 2.9 vCPU-hours."]}}